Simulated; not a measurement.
{"formula": "SrAl2O4", "space_group": "Ama2", "property": "piezoelectric response", "method": {"name": "r²SCAN, from the Berry phases and stresses of strained cells, the Born charges and the vibrations at Γ, at 0 K", "program": "dft", "known_error": "In our tests of r²SCAN on three crystals like wurtzite, d₃₃ was 2 to 20% from the measured one, and a soft crystal's coefficients, or those whose electrons' and atoms' parts largely cancel, can be much further off."}, "notes": ["The remaining notes are on the crystal's structure and ground state.", "The gap in r²SCAN is typically 20 to 30% too narrow, by our tests."], "caution": "Some of these results are doubtful; see the notes after them.", "values": {"largest_longitudinal_e_C_per_m2": null, "largest_longitudinal_d_pC_per_N": null, "largest_shear_d_pC_per_N": null, "size_of_hydrostatic_d_pC_per_N": null, "largest_longitudinal_g_mV_m_per_N": null, "largest_thickness_coupling_k2_percent": null, "largest_shear_thickness_coupling_k2_percent": null, "largest_clamped_film_e31f_C_per_m2": null, "largest_harvesting_figure_GPa": null, "e_C_per_m2": null, "d_pC_per_N": null}, "structure": {"cell": {"a": 8.49, "b": 8.859, "c": 5.127}, "sites": [["Sr", "4b", 0.25, 0.0043, 0], ["Al", "8c", 0.054, 0.1744, 0.4664], ["O", "4a", 0, 0, 0.3334], ["O", "4b", 0.25, 0.2033, 0.3744], ["O", "8c", 0.0449, 0.1774, 0.8085]], "relaxed_in": "r²SCAN", "starting_structure": "a calculated one from the Open Quantum Materials Database"}, "ground_state": {"method": "r²SCAN", "program": "dft", "energy_above_hull_meV_per_atom": 15, "magnetic_order": "none"}, "notes_on_the_results": {"notes": ["No reliable coefficients were found. The lowest vibration at Γ has a frequency of 22i cm⁻¹, which is within its error of zero, so the calculation can't tell whether the crystal would distort. That vibration's kinetic energy is 68% O, 21% Al and 11% Sr.", "The remaining notes are on the crystal's structure and ground state.", "The crystal lies 15 meV per atom above another structure of this formula, a measured one (COD 2002284) in space group P2_1."]}, "run_times": {"this_property": ["r²SCAN DFPT Γ-point phonons, permittivity and Born charges with their ground state (14 atoms, 48 k-points, further k-points of its own for the field's response): 27 s on 16 vCPUs (AMD EPYC)."]}}